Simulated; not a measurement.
{"formula": "Sc6Ru5Cu", "space_group": "Immm", "property": "Mössbauer parameters", "of": {"nucleus": "99Ru"}, "method": {"name": "r²SCAN", "program": "dft", "known_error": "In our tests its isomer shifts missed 11 measured ones by 0.06 mm/s on average, of a range of 1.9."}, "notes": ["The parameters are for atoms at rest. Velocities are for the γ ray of 89.4 keV. The coupling is eQVzz, for the excited level's tabulated quadrupole moment Q of +231 mb (Stone, IAEA, INDC(NDS)-0833, 2021). A site's number counts its element's sites in the structure's order.", "The isomer shift is against Ru metal, from the density at the nucleus by a straight line that is fitted to the measured shifts of 11 sites. Four of those are complex ions, which we calculated in salts of our own choice. We haven't compared this nucleus's calculated couplings with measured ones."], "structure": {"cell": {"a": 4.525, "b": 6.418, "c": 13.515}, "sites": [["Sc", "4g", 0, 0.242, 0], ["Sc", "8l", 0, 0.2544, 0.3305], ["Ru", "2b", 0, 0.5, 0.5], ["Ru", "4i", 0, 0, 0.1668], ["Ru", "4j", 0.5, 0, 0.3368], ["Cu", "2c", 0.5, 0.5, 0]], "relaxed_in": "r²SCAN", "starting_structure": "a calculated one from the Alexandria database"}, "values": {"sites": {"Ru1": {"isomer_shift_mm_per_s": -0.07, "quadrupole_coupling_mm_per_s": 0.64, "Vzz_1e21_V_per_m2": 8.2, "asymmetry": 0.11, "Vzz_axis": "along b"}, "Ru2": {"isomer_shift_mm_per_s": -0.12, "quadrupole_coupling_mm_per_s": 0.04, "Vzz_1e21_V_per_m2": 0.46, "asymmetry": 0.67, "Vzz_axis": "along c"}, "Ru3": {"isomer_shift_mm_per_s": -0.09, "quadrupole_coupling_mm_per_s": -0.24, "Vzz_1e21_V_per_m2": -3.05, "asymmetry": 0.66, "Vzz_axis": "along b"}}, "mean_isomer_shift_mm_per_s": -0.1}, "ground_state": {"method": "r²SCAN", "program": "dft", "energy_above_hull_meV_per_atom": 0, "magnetic_order": "none"}, "notes_on_the_results": {"notes": ["By Löwdin's projections, Ru1's d orbitals hold 7.65 electrons, and dxy + dx²−y² − (dxz + dyz)/2 − dz² is −0.05, with z along the axis of Vzz; Ru2's d orbitals hold 7.61 electrons, and dxy + dx²−y² − (dxz + dyz)/2 − dz² is +0.01, with z along the axis of Vzz; Ru3's d orbitals hold 7.67 electrons, and dxy + dx²−y² − (dxz + dyz)/2 − dz² is +0.01, with z along the axis of Vzz. These counts move charge from anions to cations, so they compare only between sites with like neighbours, and to about 0.03 electron. A positive imbalance makes Vzz more positive, but uneven p orbitals, which aren't counted, often outweigh it."]}, "run_times": {"this_property": ["r²SCAN single point with electric field gradients, 2 runs (12 atoms): 11 s (480 k-points) and 17 s (960 k-points) on 16 vCPUs (AMD EPYC).", "r²SCAN single point (12 atoms, 480 k-points): 18 s on 16 vCPUs (AMD EPYC).", "Together these used 12 vCPU-minutes."]}}